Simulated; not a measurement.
{"formula": "ScMoAl", "space_group": "Amm2", "property": "electric field gradients and quadrupole couplings", "method": {"name": "r²SCAN", "program": "dft", "known_error": "In our tests on 74 crystals, 83 quadrupole couplings of various elements lay typically 10% from the measured ones, and within 25% four times in five, though small ones can be far off."}, "notes": ["The gradients are for atoms at rest. Vzz is the tensor's principal value of largest size. A coupling is the size of eQVzz/h, for the isotope's tabulated quadrupole moment Q (Stone, IAEA, INDC(NDS)-0833, 2021). A site's number counts its element's sites in the structure's order."], "values": {"sites": {"Sc1": {"Vzz_1e21_V_per_m2": -1.9, "asymmetry": 0.59, "isotope": "45Sc", "quadrupole_coupling_size_MHz": 10.1, "highest_NQR_line_MHz": 2.09}, "Sc2": {"Vzz_1e21_V_per_m2": 3.67, "asymmetry": 0.08, "isotope": "45Sc", "quadrupole_coupling_size_MHz": 19.5, "highest_NQR_line_MHz": 4.18}, "Mo1": {"Vzz_1e21_V_per_m2": 1.82, "asymmetry": 0.37, "isotope": "95Mo", "quadrupole_coupling_size_MHz": 0.967, "highest_NQR_line_MHz": 0.283}, "Mo2": {"Vzz_1e21_V_per_m2": 2.91, "asymmetry": 0.77, "isotope": "95Mo", "quadrupole_coupling_size_MHz": 1.55, "highest_NQR_line_MHz": 0.425}, "Mo3": {"Vzz_1e21_V_per_m2": 1.95, "asymmetry": 0.59, "isotope": "95Mo", "quadrupole_coupling_size_MHz": 1.04, "highest_NQR_line_MHz": 0.294}, "Al1": {"Vzz_1e21_V_per_m2": -2.41, "asymmetry": 0.16, "Vzz_axis": "towards a neighbouring Mo", "isotope": "27Al", "quadrupole_coupling_size_MHz": 8.56, "highest_NQR_line_MHz": 2.55}, "Al2": {"Vzz_1e21_V_per_m2": -3.77, "asymmetry": 0.01, "Vzz_axis": "towards a neighbouring Mo", "isotope": "27Al", "quadrupole_coupling_size_MHz": 13.4, "highest_NQR_line_MHz": 4.01}}}, "structure": {"cell": {"a": 8.864, "b": 5.322, "c": 9.144}, "sites": [["Sc", "4c", 0.1834, 0, 0], ["Sc", "4c", 0.3158, 0, 0.3383], ["Mo", "2a", 0, 0, 0.5008], ["Mo", "2b", 0.5, 0, 0.8396], ["Mo", "4d", 0, 0.2386, 0.2549], ["Al", "4c", 0.2497, 0, 0.6785], ["Al", "4e", 0.5, 0.2462, 0.0846]], "relaxed_in": "r²SCAN", "starting_structure": "a calculated one from the Alexandria database"}, "ground_state": {"method": "r²SCAN", "program": "dft", "energy_above_hull_meV_per_atom": 45, "magnetic_order": "none"}, "notes_on_the_results": {"notes": ["By Löwdin's projections, Al1's p orbital along the axis of Vzz holds 0.87 electrons, and the two across it 0.83 each on average; Al2's p orbital along the axis of Vzz holds 0.96 electrons, and the two across it 0.78 each on average. These counts move charge from anions to cations, so they compare only between sites with like neighbours, and to about 0.03 electron. In our tests an imbalance of under 0.2 electron followed the gradient poorly.", "At Sc1, Sc2, Mo1, Mo2 and Mo3, a coarser mesh of k-points may change the gradient by up to a quarter, or by 0.04 × 10²¹ V/m² where it is small."]}, "run_times": {"this_property": ["r²SCAN single point with electric field gradients, 2 runs (12 atoms): 11 s (500 k-points) and 14 s (864 k-points) on 16 vCPUs (AMD EPYC).", "r²SCAN single point (12 atoms, 500 k-points): 22 s on 16 vCPUs (Intel Xeon).", "Together these used 13 vCPU-minutes."]}}